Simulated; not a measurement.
{"formula": "Mo2Se3S", "space_group": "P-6m2", "property": "Seebeck coefficient against doping and temperature", "of": {"carriers": "electrons"}, "method": {"name": "Boltzmann equation at a constant relaxation time, on r²SCAN's bands with spin–orbit coupling and without rVV10", "program": "The DFT code and BoltzTraP2 26.3.1", "known_error": "In our tests on 18 doped crystals with gaps under 1 eV in r²SCAN, it missed 76 measured coefficients by 24 μV/K in the median, and nine in ten by under 100. Our checks add no k-points between the lines that a note describes, so a value can occasionally be off by several times what they show, above all where many bands cross near an edge, as in a supercell."}, "notes": ["The undoped values hang on the gap, and the coefficient above all on the assumption that electrons and holes have the same relaxation time. At 300 K they hold only for a perfect crystal, since a real one's defects can outnumber so few carriers.", "Each mass is that of one parabolic band with as many electrons and the same conductivity or Seebeck coefficient. Those are of the electrons alone, and count the undoped crystal's own among them.", "While one sign of carrier conducts, the coefficient depends on how the relaxation time changes with energy, and not on its length. The second set of values has scattering in proportion to the density of states, which in doped crystals missed measurements by more, nearly always falling short, and sometimes had the wrong sign.", "The highest power factor is sought among the dopings of 10¹⁷ to 10²¹ per cm³ that give the coefficient the carriers' own sign, and leave the Fermi level within 0.5 eV of the gap.", "Doping only moves the Fermi level in the static crystal's bands, which is crude at 10²¹ per cm³. Phonon drag and polarons are left out, and whether the crystal can be so doped or so heated isn't calculated."], "caution": "Some of these results are doubtful; see the notes after them.", "structure": {"cell": {"a": 3.27, "c": 25.868}, "sites": [["Mo", "1a", 0, 0, 0], ["Mo", "1b", 0, 0, 0.5], ["Mo", "2h", "1/3", "2/3", 0.2456], ["Se", "2g", 0, 0, 0.1811], ["Se", "2g", 0, 0, 0.3102], ["Se", "2h", "1/3", "2/3", 0.4355], ["S", "2h", "1/3", "2/3", 0.059]], "relaxed_in": "r²SCAN+rVV10", "starting_structure": "a calculated one from the Alexandria database"}, "values": {"net_doping_per_cm3": [1e+18, 1e+19, 1e+20, 1e+21], "seebeck_coefficient_microvolt_per_K": {"300 K": [-469, -271, -86, null], "600 K": [-252, -325, -141, -19], "900 K": [-65, -195, -173, -36]}, "seebeck_coefficient_with_scattering_by_density_of_states_microvolt_per_K": {"300 K": [-460, -262, -76, null], "600 K": [-306, -314, -126, 40], "900 K": [-189, -248, -154, 29]}, "seebeck_coefficient_by_axis_microvolt_per_K": {"a": {"300 K": [-469, -271, -86, null], "600 K": [-286, -326, -141, -17], "900 K": [-99, -214, -174, -34]}, "c": {"300 K": [null, null, null, null], "600 K": [602, 746, null, null], "900 K": [null, null, null, null]}}, "conductivity_over_relaxation_time_1e18_per_ohm_m_s": {"300 K": [0.046, 0.45, 4.2, null], "600 K": [0.092, 0.42, 3.9, 20], "900 K": [0.51, 0.66, 3.6, 19]}, "conductivity_over_relaxation_time_by_axis_1e18_per_ohm_m_s": {"a": {"300 K": [0.068, 0.68, 6.3, null], "600 K": [0.13, 0.63, 5.9, 30], "900 K": [0.72, 0.96, 5.4, 28]}, "c": {"300 K": [null, null, null, null], "600 K": [0.01, 0.0017, null, null], "900 K": [null, null, null, null]}}, "undoped_seebeck_coefficient_microvolt_per_K": {"300 K": -219, "600 K": -98, "900 K": -45}, "undoped_seebeck_coefficient_with_scattering_by_density_of_states_microvolt_per_K": {"300 K": -212, "600 K": -192, "900 K": -177}, "undoped_seebeck_coefficient_by_axis_microvolt_per_K": {"a": {"300 K": -307, "600 K": -146, "900 K": -79}, "c": {"300 K": 874, "600 K": 565, "900 K": null}}, "undoped_conductivity_over_relaxation_time_1e18_per_ohm_m_s": {"300 K": 0.00056, "600 K": 0.078, "900 K": 0.5}, "undoped_conductivity_over_relaxation_time_by_axis_1e18_per_ohm_m_s": {"a": {"300 K": 0.00078, "600 K": 0.11, "900 K": 0.71}, "c": {"300 K": 0.00013, "600 K": 0.016, "900 K": null}}, "undoped_carriers_of_each_sign_per_cm3": {"300 K": 7700000000000000.0, "600 K": 1.1e+18, "900 K": 8e+18}, "fermi_level_above_the_conduction_band_bottom_eV": {"300 K": [-0.09, -0.03, 0.08, null], "600 K": [-0.19, -0.09, 0.06, 0.47], "900 K": [-0.19, -0.15, 0.03, 0.43]}, "conductivity_mass_in_electron_masses": {"300 K": [0.62, 0.62, 0.68, null], "600 K": [0.68, 0.68, 0.72, 1.4], "900 K": [0.74, 0.74, 0.78, 1.5]}, "seebeck_mass_in_electron_masses": {"300 K": [0.83, 0.81, 0.65, null], "600 K": [0.68, 0.67, 0.6, 0.31], "900 K": [0.6, 0.6, 0.56, 0.41]}, "highest_power_factor_over_relaxation_time_1e10_W_per_m_K2_s": {"300 K": 4.3, "600 K": 8.0, "900 K": 11}, "doping_at_that_power_factor_per_cm3": {"300 K": 3e+19, "600 K": 7e+19, "900 K": 1e+20}, "seebeck_coefficient_at_that_power_factor_microvolt_per_K": {"300 K": -171, "600 K": -172, "900 K": -165}, "gap_of_these_bands_eV": 0.42}, "ground_state": {"method": "r²SCAN+rVV10", "program": "dft", "energy_above_hull_meV_per_atom": 9, "magnetic_order": "none"}, "notes_on_the_results": {"notes": ["The undoped crystal's own electrons and holes change the coefficient by 10 μV/K or more up to 10¹⁸ per cm³ at 600 K and up to 10¹⁹ at 900 K, and the second set's often at heavier doping and lower temperature too. Those values hang on the gap, and on giving electrons and holes the same relaxation time. r²SCAN usually makes a gap too narrow.", "The bands have a gap of 0.42 eV, against a gap of 0.43 eV without spin–orbit coupling.", "The sums count the calculated bands' states within 1.2 eV of the band edges, with BoltzTraP2's limit on the Fermi function's argument (fd._FD_XMAX) set to 60. For the second set, our script finds the mean squared velocity at each energy in bins of 0.005 meV, on up to eight randomly shifted k-meshes.", "BoltzTraP2 interpolated the bands from 211 k-points that symmetry leaves distinct, and misses further points near the edges by about 1 meV. The crystal's lattice planes lie up to 25.9 Å apart, so each k-point near a band edge was put on a line of 16 across the zone, at right angles to those planes. As a check, the sums were repeated with lines of half as many, and with a Fourier series that is smoother from one line to the next, each time with other random shifts. That changes the given tables of Seebeck coefficients and conductivities by 5% or less, with a coefficient's size taken as at least 86 μV/K and at most 500. Any that it changes by over 5%, or doesn't give, is null, as is an axis's coefficient wherever its conductivity is. So is any mass or power factor that rests on one, or itself changes by over 10%, or whose best doping isn't settled.", "A Seebeck coefficient is also null where the Fermi level would lie over 0.5 eV beyond the gap, which wasn't calculated.", "The values without an axis are for grains of all orientations side by side. It can conduct under 5% as well along c as it does at best, so the coefficient there is of little use, and a few carriers of the other sign can set it.", "The remaining notes are on the crystal's structure and ground state.", "The crystal's relaxation began in space group P3m1 with 12 atoms in the primitive cell, and ended within 0.03 Å of the higher symmetry of space group P-6m2.", "In r²SCAN+rVV10, a gap as narrow as this crystal's is often half the real one, or less."]}, "run_times": {"this_property": ["r²SCAN single point, 2 runs (12 atoms): 7 s (49 k-points) and 17 s (288 k-points) on 4 vCPUs (AMD EPYC).", "r²SCAN single point with band energies (12 atoms, 200 k-points, bands at 79 k-points): 16 s on 16 vCPUs (AMD EPYC).", "r²SCAN single point with band energies (12 atoms, 200 k-points, bands at 27 k-points): 21 s on 4 vCPUs (AMD EPYC).", "r²SCAN+SOC single point with band energies, 4 runs (12 atoms, 162 k-points): from 26 s (bands at 6 k-points) to 4.5 min (bands at 158 k-points) on 16 vCPUs, summing to 6.3 min.", "BoltzTraP2, band interpolation and Boltzmann transport, 3 runs (12 atoms, 20 bands): from 18 s (119 irreducible k-points) to 81 s (211 irreducible k-points) on 4 vCPUs (AMD EPYC), summing to 2.7 min.", "Together these used 2.0 vCPU-hours."]}}